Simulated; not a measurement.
{"step": "IrO(MeCp)* → Ir(MeCp)* + O*", "abbreviations": {"MeCp": "methylcyclopentadienyl, C6H7"}, "face": "Ir(100)", "about": "Part of a network of reactions for the thermal atomic layer deposition of Ir on itself. The slab was cut from the crystal at rev-vdW-DF2's lattice (a = 3.859 Å), and is 7.7 Å thick, with its lowest 60% of atoms held. In rev-vdW-DF2 its surface energy is 22% above that of the lowest face that was tried, (111). In rev-vdW-DF2's tests of this slab with Cl, CO and an adatom, a finer k-mesh than the energies' moved an energy of adsorption by up to 0.009 eV (0.5%), a wider cell (where the site was the same) by 0.02 eV (0.9%), and more held layers by 0.06 eV (3.3%), where the percentages are of those energies' mean size. This face is as it was cut. A real clean Ir(100) takes on a denser, nearly hexagonal top layer, which many adsorbates undo, and which wasn't calculated.", "method": "Plane-wave PAW DFT in our DFT code. rev-vdW-DF2 made the structures and vibrations, from starts that learned potentials proposed, and r²SCAN+rVV10, optB88-vdW and RPBE are single points on those structures. optB88-vdW is close kin to rev-vdW-DF2, so their agreement shows little, and RPBE has no dispersion, so it binds large fragments too weakly. A star marks what is adsorbed. Each fragment is alone in its cell on a clean face, where a film that grows is crowded and rough. Energies are electronic, with no zero-point energy unless they say so. The slab is Ir80, with its lowest 48 atoms held, in a cell of 1.19 nm² by 27.5 Å, with a dipole correction. Its k-mesh is 2×2 shifted for structures and 3×3 shifted for energies, which are extrapolated from a Gaussian smearing of 0.2 eV. Each energy had a search for lower electronic states. rev-vdW-DF2's also tested for a magnet, and the other methods have spin only where it found one. Wavenumbers are with the slab held still, so by the reduced mass the stretch of a bond to one of its atoms is too low, by up to about half where that atom is much the lighter. Reactants and products are each at their lowest found, and apart, from runs that aren't among those timed here. Atoms count as bonded within 1.22 times the sum of their covalent radii plus 0.1 Å, and hollows of different stacking aren't told apart.", "search": "The learned potential PET-MAD began 18 scans and 40 guesses with the bonds half made, and refined the lowest, which it also tried at 24 other places. Another learned potential climbed from 32 copies of the lowest tops. A second search began from a low pose of IrO(MeCp)* that DFT had relaxed. DFT tried 4 of the lowest paths, and a lower one may exist. Moves between sites and conformers are taken to be faster than the step. One calculator jumped between all these structures, which is the likely cause of any warning on its trajectory's energy.", "known_errors": ["Against 15 barriers of small molecules on Ru, Rh, Ir and NiAl, derived from measurements (three are those of functionals that match molecular beams, one of them RPBE), the mean absolute error was 0.41 eV (46% of the mean size) in rev-vdW-DF2, 0.50 (55%) in r²SCAN+rVV10, 0.35 (39%) in optB88-vdW and 0.16 (18%) in RPBE. On average rev-vdW-DF2 put the 7 from the gas 0.56 eV (77%) too low, the 5 splittings on the surface 0.29 eV (31%) too low and the 3 recombinations 0.28 eV (22%) too high. In rev-vdW-DF2, 29 differences between them of over 0.2 eV (0.87 on average) were 58% off, and 86% had the right sign. So rev-vdW-DF2 missed our pass mark (0.2 eV and 25%, with differences under 50% off and 85% right in sign). RPBE met it. Trends between faces are barely tested. No measured case had a halogen, a precursor or a large ligand, or was on Mo or a silicide.", "In all 26 whole reactions that were checked against tabulated enthalpies (of metal halides, carbonyls and RuO₄), all four methods put the way from the gaseous precursor to the film too far uphill, by a mean 1.6 to 1.9 eV a molecule (47% to 57% of the mean size). Their spread doesn't show this error, and how it's shared among the steps is unknown.", "A random 162 steps were searched again on PET-MAD alone, about three times as hard and from another seed. In rev-vdW-DF2 its top was over 0.1 eV lower (about 14% of a typical barrier) in 24, and that much higher in 11. Only 10 of the lower ones were converged saddles that lead to the products, and those were at most 0.5 eV lower.", "As a test of the program alone, VASP made r²SCAN+rVV10 single points on the same structures for 1099 steps of smaller fragments without spin. Its barriers differed from our DFT code's by a mean 0.004 eV (0.6% of their mean size), and by at most 0.03."], "outcome": "The top is a saddle that was converged on DFT's forces, with a negative curvature along its mode. DFT relaxations from its two sides gave the structures before and after it. Those could stop at 0.05 eV/Å, so either may be a shelf and no true minimum.", "top_above_the_reactants_eV": {"rev-vdW-DF2": 0.62, "r²SCAN+rVV10": 0.56, "optB88-vdW": 0.6, "RPBE": 0.86, "range": "0.30 eV, 45% of their mean size (0.06 eV without RPBE)"}, "reaction_energy_eV": {"rev-vdW-DF2": -0.34, "r²SCAN+rVV10": -0.46, "optB88-vdW": -0.44, "RPBE": -0.85, "range": "0.51 eV, 98% of their mean size (0.12 eV without RPBE)", "signs": "agree"}, "rates": {"about": "By transition-state theory, at kT/h over the highest in free energy of the top and the two sides, with no tunnelling, diffusion or count of equivalent paths. Where two fragments meet, a constant is per site, and is to be multiplied by both coverages. The adsorbate's atoms vibrate harmonically on a rigid slab, with imaginary modes and those under 50 cm⁻¹ raised to that, which understates the entropy of what is loosely bound.", "°C": [200, 300, 400], "forward": {"rev-vdW-DF2_zero_point_change_to_the_top_eV": -0.05, "rev-vdW-DF2_prefactor_over_the_top_at_300_°C_per_s": "2.3e+12", "log10_rate_constant_per_s": {"rev-vdW-DF2": [6.2, 7.3, 8.1], "r²SCAN+rVV10": [6.9, 7.9, 8.6], "optB88-vdW": [6.5, 7.5, 8.3], "RPBE": [3.7, 5.2, 6.3], "range": [3.2, 2.7, 2.3], "range_without_RPBE": [0.7, 0.6, 0.5]}}, "backward": {"rev-vdW-DF2_zero_point_change_to_the_top_eV": -0.09, "rev-vdW-DF2_prefactor_over_the_top_at_300_°C_per_s": "1.4e+11", "log10_rate_constant_per_s": {"rev-vdW-DF2": [1.9, 3.5, 4.7], "r²SCAN+rVV10": [1.2, 3.0, 4.2], "optB88-vdW": [1.1, 2.8, 4.1], "RPBE": [-6.0, -3.0, -0.9], "range": [7.9, 6.5, 5.6], "range_without_RPBE": [0.8, 0.7, 0.6]}}}, "in_rev-vdW-DF2": {"apart": {"IrO(MeCp)*": "Ir to 4 Ir; C to 1 Ir (×4)", "Ir(MeCp)*": "Ir to 4 Ir", "O*": "O to 2 Ir"}, "along_the_path": {"before": {"eV_against_the_top_on_the_structures_mesh": -0.44, "parting_Ir1–O15_Å": 1.89, "bonded": "Ir to 4 Ir; C to 1 Ir (×4); O to 1 Ir"}, "top": {"eV_against_the_top_on_the_structures_mesh": 0.0, "parting_Ir1–O15_Å": 2.26, "bonded": "Ir to 4 Ir; C to 1 Ir (×4); O to 2 Ir"}, "after": {"eV_against_the_top_on_the_structures_mesh": -0.26, "parting_Ir1–O15_Å": 3.07, "bonded": "Ir to 4 Ir; C to 1 Ir (×4); O to 2 Ir"}}, "at_the_top": {"bonds_to_the_slab_Å": {"Ir1–Ir(s)": [2.47, 2.51, 2.74, 2.76], "C6–Ir(s)": [2.15], "C7–Ir(s)": [2.19], "C11–Ir(s)": [2.2], "C13–Ir(s)": [2.12], "O15–Ir(s)": [1.95, 2.28]}, "own_bonds_Å": {"C2–C6": 1.52, "C6–C7": 1.5, "Ir1–C9": 2.04, "C7–C9": 1.51, "C9–C11": 1.5, "C6–C13": 1.51, "C11–C13": 1.49, "Ir1–O15": 2.26}, "bader_charge_e": -0.81, "bader_charges_e": {"Ir1": 0.22, "C2": 0.03, "C6": -0.07, "C7": -0.1, "C9": -0.13, "C11": -0.09, "C13": -0.1, "O15": -0.8}, "work_function_eV": {"clean": 5.81, "with_it": 4.83}, "d_band_centre_of_the_bonded_atoms_when_clean_eV": -2.02, "largest_move_of_a_slab_atom_Å": 0.19, "wavenumbers_cm-1": "198i 91 108 119 152 178 190 214 232 264 305 355 413 477 529 545 598 680 740 805 845 857 889 910 923 941 967 995 1006 1068 1155 1171 1195 1242 1286 1348 1419 1423 2765 2896 2975 2981 3010 3028 3045", "structure_Å": "Ir1 0.00 0.00 1.75; C2 -1.35 5.06 3.04; H3 -1.00 6.09 2.86; H4 -1.07 4.78 4.07; H5 -2.44 5.05 2.96; C6 -0.70 4.09 2.06; C7 -1.12 2.65 2.17; H8 -2.06 2.47 2.69; C9 0.10 1.85 2.59; H10 0.11 1.47 3.65; C11 1.27 2.68 2.17; H12 2.23 2.52 2.67; C13 0.81 4.09 2.02; H14 1.31 4.86 2.63; O15 -0.98 -2.03 1.61; Ir(s) -1.51 -0.98 0.05; Ir(s) -1.36 1.78 0.17; Ir(s) 1.54 -0.99 0.03; Ir(s) 1.45 1.75 0.18; Ir(s) -1.30 4.48 0.04; Ir(s) 1.40 4.49 0.02; Ir(s) -1.31 -3.69 0.08"}}, "notes_on_the_results": {"doubts": ["IrO(MeCp)* has a ring that lies on the slab, and holds its Ir by only one carbon, so it's well on the way to splitting."]}, "run_times": ["a search for a fragment's poses with the learned potential PET-MAD (95 atoms): 780 s on 16 vCPUs (Intel Xeon).", "a search for a step's saddles with the learned potential PET-MAD, 2 runs (95 atoms): 1,407 to 2,254 s each on 16 vCPUs (AMD EPYC, Intel Xeon).", "rev-vdW-DF2 search for a saddle and its ends in our DFT code, with the learned potential PET-MAD choosing the steps, 2 runs (95 atoms): 1,340 to 1,647 s each on 16 vCPUs (Intel Xeon).", "rev-vdW-DF2 relaxation of a slab in our DFT code (80 atoms): 58 s on 16 vCPUs (Intel Xeon).", "rev-vdW-DF2 single point on a slab in our DFT code, with a search for lower electronic states, 3 runs (80 to 95 atoms): 70 to 650 s each on 16 vCPUs (AMD EPYC, Intel Xeon).", "r²SCAN+rVV10 single point on a slab in our DFT code, with a search for lower electronic states, 2 runs (80 to 95 atoms): 261 to 406 s each on 16 vCPUs (AMD EPYC, Intel Xeon).", "optB88-vdW single point on a slab in our DFT code, with a search for lower electronic states, 2 runs (80 to 95 atoms): 65 to 90 s each on 16 vCPUs (AMD EPYC).", "RPBE single point on a slab in our DFT code, with a search for lower electronic states, 2 runs (80 to 95 atoms): 49 to 68 s each on 16 vCPUs (AMD EPYC).", "searches for saddles and their ends with a learned potential, and not DFT (95 atoms): 19 s on one shared H100.", "rev-vdW-DF2 force constants of an adsorbate by finite differences in our DFT code, 3 runs (95 atoms): 687 to 2,358 s each on 16 vCPUs (AMD EPYC, Intel Xeon)."]}